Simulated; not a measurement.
{"formula": "MgCo6P4", "space_group": "P-6m2", "property": "phonon-limited electrical resistivity", "method": {"name": "An attempt at harmonic phonons and their coupling to each spin's electrons by linear response in PBEsol, without spin–orbit coupling", "program": "dft", "known_error": "It leaves out magnons and disorder of the spins, and in our tests it gave 0.24 to 0.79 times the measured resistivities of seven magnets that are ordered at 300 K, and Fe's current a polarisation of 21%, against 77% measured in a film (arXiv:2412.20531)."}, "notes": ["It's in PBEsol since we don't run r²SCAN's linear response on magnets."], "caution": "The crystal's structure or ground state is in some doubt; see the notes after the results.", "values": {"resistivity_300K_microohm_cm": null}, "structure": {"cell": {"a": 6.501, "c": 3.355}, "sites": [["Mg", "1a", 0, 0, 0], ["Co", "3j", 0.5353, 0.4647, 0], ["Co", "3k", 0.1995, 0.8005, 0.5], ["P", "1c", "1/3", "2/3", 0], ["P", "3k", 0.8148, 0.1852, 0.5]], "relaxed_in": "r²SCAN", "starting_structure": "a measured one from the Crystallography Open Database"}, "ground_state": {"method": "r²SCAN", "program": "dft", "energy_above_hull_meV_per_atom": 0, "magnetic_order": "ferromagnetic", "kind_of_order_is_decided_in_this_method": false}, "notes_on_the_results": {"notes": ["No value is given. PBEsol loses its moments, so the response would be of another state than the ground state's. Either state may be the real one.", "The remaining notes are on the crystal's structure and ground state.", "The magnetic order is undecided, since the lowest states are too close to rank with confidence. DFT often gives a metal weak moments that the real one lacks, so this one's may not be real."]}, "run_times": {"this_property": ["PBEsol single point, 3 runs (11 atoms): from 15 s (112 k-points, spin-polarised) to 37 s (960 k-points, spin-polarised) on 4 vCPUs (Intel Xeon), summing to 82 s.", "PBEsol relaxation (11 atoms, 396 k-points, 7 steps): 34 s on 4 vCPUs (Intel Xeon).", "Together these used 7.7 vCPU-minutes."]}}